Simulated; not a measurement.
{"formula": "MgIn8Ga2", "space_group": "Cmmm", "property": "electric field gradients and quadrupole couplings", "method": {"name": "r²SCAN", "program": "dft", "known_error": "In our tests on 74 crystals, 83 quadrupole couplings of various elements lay typically 10% from the measured ones, and within 25% four times in five, though small ones can be far off."}, "notes": ["The gradients are for atoms at rest. Vzz is the tensor's principal value of largest size. A coupling is the size of eQVzz/h, for the isotope's tabulated quadrupole moment Q (Stone, IAEA, INDC(NDS)-0833, 2021). A site's number counts its element's sites in the structure's order.", "Spin–orbit coupling is left out, which can move the gradients at and beside In. In our tests it moved some heavy elements' by next to nothing, and Bi's in Bi₂Se₃ by over half.", "At Mg, In1 and In2, a coarser mesh of k-points may change the gradient by up to a quarter, or by 0.04 × 10²¹ V/m² where it is small."], "caution": "Some of these results are doubtful; see the notes after them.", "structure": {"cell": {"a": 9.538, "b": 13.24, "c": 4.323}, "sites": [["Mg", "2a", 0, 0, 0], ["In", "4g", 0.3292, 0, 0], ["In", "4i", 0, 0.2461, 0], ["In", "8q", 0.1841, 0.1392, 0.5], ["Ga", "4j", 0, 0.3897, 0.5]], "relaxed_in": "r²SCAN", "starting_structure": "a calculated one from the Alexandria database"}, "values": {"sites": {"Mg": {"Vzz_1e21_V_per_m2": -0.23, "asymmetry": 0.86, "isotope": "25Mg", "quadrupole_coupling_size_MHz": 1.1, "highest_NQR_line_MHz": 0.298}, "In1": {"Vzz_1e21_V_per_m2": 3.8, "asymmetry": 0.13, "isotope": "115In", "quadrupole_coupling_size_MHz": 71.0, "highest_NQR_line_MHz": 11.8}, "In2": {"Vzz_1e21_V_per_m2": 9.14, "asymmetry": 0.39, "isotope": "115In", "quadrupole_coupling_size_MHz": 171, "highest_NQR_line_MHz": 28.1}, "In3": {"Vzz_1e21_V_per_m2": null}, "Ga": {"Vzz_1e21_V_per_m2": -1.22, "asymmetry": 0.23, "Vzz_axis": "along c", "isotope": "69Ga", "quadrupole_coupling_size_MHz": 5.04, "highest_NQR_line_MHz": 2.54}}}, "ground_state": {"method": "r²SCAN", "program": "dft", "energy_above_hull_meV_per_atom": 75, "magnetic_order": "none"}, "notes_on_the_results": {"notes": ["In 10²¹ V/m², Vzz comes out as +1.15 (asymmetry 0.46) at In3. That isn't given as a value, since it changes much with the k-points.", "At Ga, a coarser mesh of k-points changes the gradient by 11%.", "By Löwdin's projections, Ga's p orbital along the axis of Vzz holds 0.68 electrons, and the two across it 0.63 each on average. These counts move charge from anions to cations, so they compare only between sites with like neighbours, and to about 0.03 electron. In our tests an imbalance of under 0.2 electron followed the gradient poorly.", "Where the asymmetry is near 1, Vzz's sign and axis say little."]}, "run_times": {"this_property": ["r²SCAN single point with electric field gradients (11 atoms, 720 k-points): 16 s on 16 vCPUs (AMD EPYC).", "r²SCAN single point with electric field gradients (11 atoms, 324 k-points): 34 s on 4 vCPUs (Intel Xeon).", "r²SCAN single point (11 atoms, 336 k-points): 52 s on 4 vCPUs (Intel Xeon).", "Together these used 10 vCPU-minutes."]}}